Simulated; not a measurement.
{"formula": "PdCu12Au3", "space_group": "P4/mmm", "property": "electric field gradients and quadrupole couplings", "method": {"name": "r²SCAN", "program": "dft", "known_error": "In our tests on 74 crystals, 83 quadrupole couplings of various elements lay typically 10% from the measured ones, and within 25% four times in five, though small ones can be far off."}, "notes": ["Spin–orbit coupling is left out, which can move the gradients at and beside Au. In our tests it moved some heavy elements' by next to nothing, and Bi's in Bi₂Se₃ by over half."], "caution": "Some of these results are doubtful; see the notes after them.", "values": {"sites": null}, "structure": {"cell": {"a": 3.728, "c": 14.793}, "sites": [["Pd", "1a", 0, 0, 0], ["Cu", "1c", 0.5, 0.5, 0], ["Cu", "1d", 0.5, 0.5, 0.5], ["Cu", "2h", 0.5, 0.5, 0.2468], ["Cu", "4i", 0, 0.5, 0.1213], ["Cu", "4i", 0, 0.5, 0.3736], ["Au", "1b", 0, 0, 0.5], ["Au", "2g", 0, 0, 0.2475]], "relaxed_in": "r²SCAN", "starting_structure": "a calculated one from the Alexandria database"}, "ground_state": {"method": "r²SCAN", "program": "dft", "energy_above_hull_meV_per_atom": 0, "magnetic_order": "none"}, "notes_on_the_results": {"notes": ["The gradients are for atoms at rest. Vzz is the tensor's principal value of largest size, in 10²¹ V/m², and η its asymmetry. C_Q is the size of eQVzz/h, for ¹⁹⁷Au, which has spin 3/2 and Q = +547 mb (Stone, IAEA, INDC(NDS)-0833, 2021). A site's number counts its element's sites in the structure's order. None is given as a value, since a gradient at Au didn't settle.", "The gradient at Au1 didn't settle, since its Vzz of about −0.82 changes by 0.21 on a coarser mesh of k-points.", "At Au2, Vzz = −0.78 along c and η = 0, so ¹⁹⁷Au has C_Q = 10.3 MHz and its NQR line at 5.17 MHz. A coarser mesh of k-points changes it by 17%.", "By Löwdin's projections, Au2's d orbitals hold 9.73 electrons, and dxy + dx²−y² − (dxz + dyz)/2 − dz² is 0.00, with z along the axis of Vzz. These counts move charge from anions to cations, so they compare only between sites with like neighbours, and to about 0.03 electron. A positive imbalance makes Vzz more positive, but uneven p orbitals, which aren't counted, often outweigh it.", "Vzz at other sites: Pd +0.13, Cu1 +2.72, Cu2 +1.72, Cu3 +1.68, Cu4 +2.06, Cu5 +1.74. Vzz at Pd is unsure, since it changes much with the k-points.", "At another element's site that isn't called unsure, a coarser mesh of k-points may change the gradient by up to a quarter, or by 0.04 × 10²¹ V/m² where it is small."]}, "run_times": {"this_property": ["r²SCAN single point with electric field gradients (16 atoms, 864 k-points, 800 eV cutoff): 41 s on 16 vCPUs (AMD EPYC).", "r²SCAN single point with electric field gradients (16 atoms, 484 k-points, 800 eV cutoff): 4.8 min on 4 vCPUs (Intel Xeon).", "r²SCAN single point (16 atoms, 972 k-points): 31 s on 16 vCPUs (AMD EPYC).", "Together these used 38 vCPU-minutes."]}}